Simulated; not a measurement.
{"what": "The least recoil energy that knocks TiF off a surface, as in sputtering and in the ion step of plasma atomic layer etching", "surface": "bare TiN(100), then modified (N replaced by 3 F: 2 in the cell, or 2.8 per nm²)", "kick": "It's given to the group TiF, led by its Ti, with ligands that it shared with its neighbours, along the outward normal. All its atoms get the same velocity, whereas a real collision usually hits one. Of a recoil of the Ti alone, only 72% would be the motion of the group as a whole, so its threshold could be quite different.", "series": "Other records change the material, its ending, the modifier, its coverage, the kicked atoms or the angle.", "method": "Born–Oppenheimer molecular dynamics in plane-wave PAW DFT, with r²SCAN in VASP, a cutoff of 400 eV and no dipole correction. It has a shifted 2×2 mesh, Gaussian smearing of 0.2 eV, whose free energy it follows, and the PAW files F, N and Ti_pv.", "search": "The kicked atoms are given one common velocity, and the rest start still, at 0 K. Velocity Verlet moves them on VASP's forces, with no thermostat and a time step that keeps each move under about 0.1 Å. As bonds stretch, the electrons are solved again from spin-polarised starts, and a lower state is taken. A trial near the threshold then goes back to about where that state became the lower. The energy that it still gains is added to the outward motion of the kicked atoms and their ligands. A trial ends once the leading atom has turned back, or has come clear, with whatever it carries, by 2.5 Å more than the covalent radii's sum and at least 4 Å, or by 0.8 Å less once it's over the whole slab and pulled by under 0.2 eV/Å. One that does neither in 1.6 ps or 700 steps, or that nears the slab's next image, counts as not leaving. One that is clear counts as leaving if it has energy to spare. That is its kinetic energy along the normal, less the binding that remains and the numerical drift of the total energy, of which a hot molecule, or one with atoms that weren't kicked, is charged only its rise's share. The binding comes from the slab and the fragment calculated apart, each neutral and as it stands. Kicks are tried until one that takes it off and one that doesn't lie within 6%. That assumes that a stronger kick never does less, which can fail where the atom runs into others or can take them with it. Where that seemed likely, a weaker kick was tried too.", "limits": "This is one site and one direction, and counts only the first flight. What leaves is taken to be neutral, and the electrons stay in their lowest state that was found. Their total spin is free to change, which a real flight may be too quick for, and would then cost more. There are no vibrations, which would spread the threshold, and no spin–orbit coupling, which would lower it for a heavy open-shell atom. It isn't the ion energy at which sputtering begins, since an ion passes on only part of its energy, and that has to be turned outwards.", "check_against_measurements": "Three thresholds in r²SCAN were checked against electron-beam damage. A threshold's largest part is the energy to free an atom, which was checked by 24 elements' cohesive energies, without zero-point or spin–orbit terms. In r²SCAN those are a mean of 0.36 eV (6%) off, and the differences between elements 0.51 eV (25%), of which 94% have the right sign. The three thresholds meet the marks that were set beforehand, and those differences miss theirs, of 20%. Neither check has a surface of this sort, so it's unchecked.", "slab": "Ti₃₂F₆N₃₀, over 71 Å². The slab was cut from the bulk crystal, with 4 atomic layers. The lowest 2 are held at the bulk's places. The modified layer is the lowest, in r²SCAN+rVV10 in our DFT code, of those that learned potentials proposed after 9,205 trial structures. A plasma leaves a layer that is less ordered, and often thicker. Its lattice is r²SCAN+rVV10's, from our DFT code. Its free atoms were relaxed in r²SCAN in VASP, to a largest force of 0.03 eV/Å.", "threshold_in_r²SCAN": {"eV": 8.67, "between_eV": [8.441, 8.905], "found": "as the middle of those two kicks, to within 2.7%", "the_Ti_leaves_just_above_it_as": "TiF", "ratio_to_the_frozen_removal_energy": 1.06}, "the_kicked_atoms": {"about": "In r²SCAN, before the kick. Bonds are judged by distance, up to 1.25 times the covalent radii's sum, but none is counted between a compound's cations, and only one for an H on a non-metal. Bader's charges scatter by about 0.1 e between like atoms.", "kicked_mass_Da": 66.9, "depth_of_the_Ti_under_the_highest_atom_Å": 0.2, "bonds_to_the_rest_Å": {"Ti–N": [1.95], "Ti–F": [1.97, 1.97, 2.0], "F–Ti": [2.14]}, "bonds_within_the_group_Å": {"Ti–F": [1.94]}, "Bader_charges_e": {"the_kicked_Ti": 1.92, "the_whole_group": 1.18, "mean_of_the_atoms_that_hold_it": {"F": -0.74, "N": -1.82, "Ti": 1.76}}}, "frozen_removal_energy": {"about": "The energy to take the kicked atoms far away with every atom frozen, theirs and the slab's, as single points on the r²SCAN structure. The slab and the free atoms are each neutral, and each the lowest that a few starting spins led to. The other methods start from r²SCAN's electronic states, and only rVV10 has long-range dispersion. Nothing relaxes, so it's more than a desorption energy.", "eV": {"r²SCAN": 8.21, "r²SCAN+rVV10": 8.53, "PBEsol": 9.09, "RPBE": 7.1}, "the_methods": "agree that it costs energy", "spread_eV": 1.99, "spread_%_of_r²SCAN's": 24.3, "moments_in_r²SCAN_μB": {"free TiF": 3, "the slab that is left": 0.04}}, "trials_in_r²SCAN": [{"kick_eV": 8.441, "outcome": "the Ti turned back", "after_fs": 248, "steps_calculated": 113, "highest_rise_of_the_group's_centre_Å": 3.39, "gained_by_changes_of_spin_state_eV": 0.01, "drift_of_the_total_energy_%_of_the_kick": -1.9}, {"kick_eV": 8.905, "outcome": "TiF leaves", "after_fs": 170, "steps_calculated": 87, "highest_rise_of_the_group's_centre_Å": 4.1, "kinetic_energy_along_the_normal_eV": 0.31, "binding_that_remains_eV": 0.29, "spare_eV": 0.09, "gained_by_changes_of_spin_state_eV": 0.01, "drift_of_the_total_energy_%_of_the_kick": -1.4}, {"kick_eV": 9.111, "outcome": "TiF leaves", "after_fs": 160, "steps_calculated": 90, "highest_rise_of_the_group's_centre_Å": 4.25, "kinetic_energy_along_the_normal_eV": 0.6, "binding_that_remains_eV": 0.3, "spare_eV": 0.33, "drift_of_the_total_energy_%_of_the_kick": -0.7}, {"kick_eV": 9.98, "outcome": "TiF leaves", "after_fs": 131, "steps_calculated": 81, "highest_rise_of_the_group's_centre_Å": 4.37, "kinetic_energy_along_the_normal_eV": 1.67, "binding_that_remains_eV": 0.37, "spare_eV": 1.33, "gained_by_changes_of_spin_state_eV": 0.03, "drift_of_the_total_energy_%_of_the_kick": -0.4}, {"kick_eV": 11.8, "outcome": "TiF leaves", "after_fs": 111, "steps_calculated": 74, "highest_rise_of_the_group's_centre_Å": 4.65, "kinetic_energy_along_the_normal_eV": 3.84, "binding_that_remains_eV": 0.36, "spare_eV": 3.55, "gained_by_changes_of_spin_state_eV": 0.01, "drift_of_the_total_energy_%_of_the_kick": -0.8}], "the_slowest_flight_that_left": {"about": "In r²SCAN, after the kick of 8.905 eV. The rise, the kinetic energy and the pull are along the normal, for the centre of mass of the kicked atoms with any ligands that hung on them, less any that have broken away. Their moment is that within the PAW spheres, which hold only part of it.", "columns": ["fs", "rise_Å", "kinetic_energy_eV", "the_cell's_potential_energy_eV", "pull_back_eV_per_Å", "moment_μB"], "rows": [[10.26, 0.51, 7.8, 1.03, 2.56, 1.2], [21.66, 1.02, 6.54, 2.14, 2.69, 1.43], [33.27, 1.5, 5.13, 3.28, 3.19, 1.52], [48.28, 2.03, 3.53, 4.03, 2.67, 1.61], [64.72, 2.5, 2.39, 4.86, 2.16, 1.78], [87.46, 3.03, 1.39, 5.61, 1.73, 1.83], [116.35, 3.51, 0.65, 6.31, 1.24, 1.9], [161.84, 4.02, 0.33, 6.61, 0.27, 1.9]], "hardest_pull_eV_per_Å": 3.19, "at_a_rise_of_Å": 1.5, "as_TiF_comes_clear": {"angle_from_the_normal_deg": 40, "kinetic_energy_of_its_sideways_motion_eV": 0.22, "kinetic_energy_of_its_rotation_and_vibration_eV": 0.89, "kinetic_energy_of_the_slab_eV": 0.73, "largest_move_of_an_atom_of_the_slab_Å": 0.66}}, "tests_of_the_method": {"The frozen removal energy in r²SCAN on a shifted 4×4 mesh": {"eV": 8.16, "difference_eV": -0.05, "difference_%": -0.6}}, "structure": {"about": "In Å, with atoms counted from 0.", "cell": [[8.449, 0.0, 0.0], [0.0, 8.449, 0.0], [0.0, 0.0, 22.5]], "symbols": ["Ti", "Ti", "Ti", "Ti", "Ti", "Ti", "Ti", "Ti", "N", "N", "N", "N", "N", "N", "N", "N", "Ti", "Ti", "Ti", "Ti", "Ti", "Ti", "Ti", "Ti", "N", "N", "N", "N", "N", "N", "N", "N", "Ti", "Ti", "Ti", "Ti", "Ti", "Ti", "Ti", "Ti", "N", "N", "N", "N", "N", "N", "N", "N", "Ti", "Ti", "Ti", "Ti", "Ti", "Ti", "Ti", "Ti", "N", "N", "N", "N", "N", "N", "F", "F", "F", "F", "F", "F"], "positions": [[2.112, 4.224, 2.0], [4.224, 6.336, 2.0], [2.112, 0.0, 2.0], [4.224, 2.112, 2.0], [6.336, 4.224, 2.0], [0.0, 6.336, 2.0], [6.336, 0.0, 2.0], [0.0, 2.112, 2.0], [4.224, 4.224, 2.0], [6.336, 6.336, 2.0], [4.224, 0.0, 2.0], [6.336, 2.112, 2.0], [0.0, 4.224, 2.0], [2.112, 6.336, 2.0], [0.0, 0.0, 2.0], [2.112, 2.112, 2.0], [4.224, 4.224, 4.112], [6.336, 6.336, 4.112], [4.224, 0.0, 4.112], [6.336, 2.112, 4.112], [0.0, 4.224, 4.112], [2.112, 6.336, 4.112], [0.0, 0.0, 4.112], [2.112, 2.112, 4.112], [6.336, 4.224, 4.112], [0.0, 6.336, 4.112], [6.336, 0.0, 4.112], [0.0, 2.112, 4.112], [2.112, 4.224, 4.112], [4.224, 6.336, 4.112], [2.112, 0.0, 4.112], [4.224, 2.112, 4.112], [6.263, 4.216, 6.108], [-0.026, 6.338, 6.265], [6.311, 0.009, 6.363], [-0.016, 2.113, 6.303], [2.208, 4.218, 6.287], [4.242, 6.262, 6.299], [2.134, 0.006, 6.281], [4.238, 2.17, 6.115], [-0.009, 4.228, 6.274], [2.114, 6.332, 6.258], [0.005, -0.002, 6.274], [2.136, 2.111, 6.272], [4.241, 4.211, 6.211], [6.337, 6.312, 6.301], [4.208, 0.014, 6.305], [6.314, 2.133, 6.317], [0.105, 4.274, 8.265], [2.122, 6.298, 8.266], [0.038, -0.035, 8.406], [1.955, 2.143, 8.289], [6.34, -0.003, 10.335], [6.3, 6.464, 8.429], [4.126, -0.13, 8.428], [6.504, 2.021, 8.423], [2.129, 0.007, 8.423], [0.005, 6.284, 8.411], [6.304, 0.03, 8.384], [0.007, 2.145, 8.466], [2.007, 4.199, 8.367], [4.208, 6.428, 8.342], [4.222, 2.087, 8.365], [6.295, -1.964, 10.505], [4.374, 0.095, 10.468], [6.29, 1.988, 10.455], [-2.091, 4.196, 8.404], [8.268, -0.004, 10.536]], "held_atoms": [0, 1, 2, 3, 4, 5, 6, 7, 8, 9, 10, 11, 12, 13, 14, 15, 16, 17, 18, 19, 20, 21, 22, 23, 24, 25, 26, 27, 28, 29, 30, 31], "kicked_atoms": [52, 67], "direction_of_the_kick": [0, 0, 1], "moves_of_over_0.2_Å_by_the_end_of_the_trial_at_8.905_eV": {"Ti 37": [0.07, 0.02, 0.22], "Ti 52": [0.12, -0.1, 3.93], "Ti 53": [0.12, 0.13, 0.4], "Ti 54": [-0.08, 0.04, 0.49], "Ti 55": [0.13, -0.02, 0.36], "N 58": [0.06, 0.02, 0.25], "N 61": [0.06, 0.08, 0.21], "F 63": [0.36, 0.03, 0.13], "F 64": [-0.63, 0.02, 0.18], "F 65": [0.46, 0.03, 0.21], "F 66": [0.19, -0.08, 0.34], "F 67": [-3.5, -0.01, 4.53]}}, "run_times": ["r²SCAN relaxation in VASP (68 atoms): 1,136 s on 32 vCPUs (Intel Xeon).", "single point in VASP (r²SCAN), 8 runs (66 to 68 atoms): 193 to 1,256 s each on 32 vCPUs (AMD EPYC, Intel Xeon).", "single points of a free atom or molecule in VASP, in several spin states (r²SCAN), 5 runs (2 atoms): 240 to 511 s each on 16 vCPUs (AMD EPYC, Intel Xeon).", "a leg of a r²SCAN trajectory in VASP, 26 runs (68 atoms): 1,613 to 10,964 s each on 32 vCPUs (AMD EPYC, Intel Xeon).", "single points in VASP (r²SCAN, r²SCAN+rVV10, PBEsol, RPBE), 2 runs (66 to 68 atoms): 248 to 409 s each on 32 vCPUs (AMD EPYC).", "single points of a free atom or molecule in VASP, in several spin states (r²SCAN, r²SCAN+rVV10, PBEsol, RPBE) (2 atoms): 344 s on 16 vCPUs (AMD EPYC).", "r²SCAN single point in VASP, with Bader's charges by critic2 (68 atoms): 226 s on 32 vCPUs (AMD EPYC)."]}